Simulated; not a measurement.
{"formula": "CaBiO(CO3)F", "space_group": "Pcca", "property": "elastic stiffness", "method": {"name": "r²SCAN, from the stresses under small strains with the atoms relaxed, at 0 K", "program": "dft", "known_error": "In our tests of r²SCAN on semiconductors and insulators without moments, the bulk modulus was typically 6% from the measured one (167 crystals), and the shear modulus 4%, mostly too high (57)."}, "notes": ["The values leave out spin–orbit coupling.", "The remaining notes are on the crystal's structure and ground state.", "With spin–orbit coupling a gap in r²SCAN is usually too narrow, so it needn't be nearer the real one than the gap without."], "caution": "Some of these results are doubtful; see the notes after them.", "values": {"bulk_modulus_GPa": null, "shear_modulus_GPa": null, "young_modulus_GPa": null, "poisson_ratio": null, "elastically_stable": null, "elastic_constants_GPa": null, "density_g_per_cm3": 5.86}, "measured": ["Measured on CaBi(CO3)OF (kettnerite): density 5.8 g/cm³.", "Measured on CaBi(CO3)OF (kettnerite, P4/nmm): density 5.85 g/cm³ (X-ray cell)."], "structure": {"cell": {"a": 5.354, "b": 13.591, "c": 5.359}, "sites": [["Ca", "4c", 0, 0.4006, 0.25], ["Bi", "4c", 0, 0.0945, 0.25], ["C", "4c", 0, 0.7439, 0.25], ["O", "4c", 0, 0.8406, 0.25], ["O", "4d", 0.25, 0, 0.0027], ["O", "8f", 0.1482, 0.3007, 0.8973], ["F", "4e", 0.25, 0.5, 0.0125]], "relaxed_in": "r²SCAN", "starting_structure": "a measured one from the Crystallography Open Database"}, "ground_state": {"method": "r²SCAN", "program": "dft", "energy_above_hull_meV_per_atom": 0, "magnetic_order": "none"}, "notes_on_the_results": {"notes": ["A strain of about 1% moves atoms by up to 0.21 Å, too far for the stresses to be taken as linear in it, so there are no reliable elastic constants. The crystal is very soft along that motion, or unstable. Atoms of the site O1, counting that element's sites in the structure's order, move furthest, one of them roughly along [10−1], under the strain ε₁ = +1%, ε₄ = +1.5% (x along a and y in the plane of a and b).", "A linear fit to the stresses all the same gives, in GPa, C₁₁ = 153, C₁₂ = 54.9, C₁₃ = 52.9, C₂₂ = 160, C₂₃ = 48.9, C₃₃ = 160, C₄₄ = 38.5, C₅₅ = 58.2, C₆₆ = 16.6 (atoms relaxed under strains of about 1%, x along a and y in the plane of a and b). Hill's mean of those gives a bulk modulus of 87.3 GPa and a shear modulus of 39.5 GPa. These numbers may be far off, and don't count as results.", "The remaining notes are on the crystal's structure and ground state.", "Without spin–orbit coupling, a wide gap in r²SCAN of an oxide of Bi is typically within about 10% of the measured edge of absorption."]}, "run_times": {"this_property": ["r²SCAN relaxation in a fixed cell for the elastic constants, 6 runs (32 atoms, 60 k-points): from 27 s (6 steps) to 47 s (10 steps) on 16 vCPUs (AMD EPYC), summing to 3.7 min."]}}